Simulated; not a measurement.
{"formula": "C15H14N2O2S", "space_group": "P-1", "property": "electric field gradients and quadrupole couplings", "method": {"name": "r²SCAN+rVV10", "program": "dft", "known_error": "In our tests on 74 crystals, 83 quadrupole couplings of various elements lay typically 10% from the measured ones, and within 25% four times in five, though small ones can be far off."}, "notes": ["The gradients are for atoms at rest. Vzz is the tensor's principal value of largest size. A coupling is the size of eQVzz/h, for the isotope's tabulated quadrupole moment Q (Stone, IAEA, INDC(NDS)-0833, 2021). A site's number counts its element's sites in the structure's order.", "Our tests had no ²H, and no ¹⁴N in a molecule. Where water or a CH₃, NH₃ or NH₄ group turns, a measured coupling is an average, and can be far smaller.", "The remaining notes are on the crystal's structure and ground state.", "In a crystal of molecules, the gap in r²SCAN+rVV10 was typically 35 to 45% narrower than by G₀W₀ in our tests."], "caution": "Some of these results are doubtful; see the notes after them.", "values": {"sites": {"C1": {"Vzz_1e21_V_per_m2": 3.09, "asymmetry": 0.15}, "C2": {"Vzz_1e21_V_per_m2": 2.77, "asymmetry": 0.18}, "C3": {"Vzz_1e21_V_per_m2": 2.17, "asymmetry": 0.26}, "C4": {"Vzz_1e21_V_per_m2": 3.24, "asymmetry": 0.04}, "C5": {"Vzz_1e21_V_per_m2": 3.2, "asymmetry": 0.19}, "C6": {"Vzz_1e21_V_per_m2": 1.99, "asymmetry": 0.82}, "C7": {"Vzz_1e21_V_per_m2": -3.47, "asymmetry": 0.05}, "C8": {"Vzz_1e21_V_per_m2": -2.67, "asymmetry": 0.66}, "C9": {"Vzz_1e21_V_per_m2": 2.04, "asymmetry": 0.25}, "C10": {"Vzz_1e21_V_per_m2": 3.03, "asymmetry": 0.07}, "C11": {"Vzz_1e21_V_per_m2": 4.66, "asymmetry": 0.1}, "C12": {"Vzz_1e21_V_per_m2": 2.61, "asymmetry": 0.23}, "C13": {"Vzz_1e21_V_per_m2": 3.37, "asymmetry": 0.13}, "C14": {"Vzz_1e21_V_per_m2": 3.42, "asymmetry": 0.77}, "C15": {"Vzz_1e21_V_per_m2": -2.16, "asymmetry": 0.96}, "H1": {"Vzz_1e21_V_per_m2": 2.81, "asymmetry": 0.07, "isotope": "2H", "quadrupole_coupling_size_MHz": 0.194, "highest_NQR_line_MHz": 0.149}, "H2": {"Vzz_1e21_V_per_m2": 2.69, "asymmetry": 0.09, "isotope": "2H", "quadrupole_coupling_size_MHz": 0.186, "highest_NQR_line_MHz": 0.144}, "H3": {"Vzz_1e21_V_per_m2": 2.89, "asymmetry": 0.06, "isotope": "2H", "quadrupole_coupling_size_MHz": 0.2, "highest_NQR_line_MHz": 0.153}, "H4": {"Vzz_1e21_V_per_m2": 2.82, "asymmetry": 0.05, "isotope": "2H", "quadrupole_coupling_size_MHz": 0.195, "highest_NQR_line_MHz": 0.148}, "H5": {"Vzz_1e21_V_per_m2": 2.86, "asymmetry": 0.08, "isotope": "2H", "quadrupole_coupling_size_MHz": 0.198, "highest_NQR_line_MHz": 0.152}, "H6": {"Vzz_1e21_V_per_m2": 2.86, "asymmetry": 0.05, "isotope": "2H", "quadrupole_coupling_size_MHz": 0.198, "highest_NQR_line_MHz": 0.151}, "H7": {"Vzz_1e21_V_per_m2": 2.72, "asymmetry": 0.09, "isotope": "2H", "quadrupole_coupling_size_MHz": 0.188, "highest_NQR_line_MHz": 0.145}, "H8": {"Vzz_1e21_V_per_m2": 2.82, "asymmetry": 0.06, "isotope": "2H", "quadrupole_coupling_size_MHz": 0.195, "highest_NQR_line_MHz": 0.149}, "H9": {"Vzz_1e21_V_per_m2": 2.8, "asymmetry": 0.08, "isotope": "2H", "quadrupole_coupling_size_MHz": 0.193, "highest_NQR_line_MHz": 0.149}, "H10": {"Vzz_1e21_V_per_m2": 2.87, "asymmetry": 0.07, "isotope": "2H", "quadrupole_coupling_size_MHz": 0.198, "highest_NQR_line_MHz": 0.152}, "H11": {"Vzz_1e21_V_per_m2": 3.06, "asymmetry": 0.19, "isotope": "2H", "quadrupole_coupling_size_MHz": 0.212, "highest_NQR_line_MHz": 0.169}, "H12": {"Vzz_1e21_V_per_m2": 2.89, "asymmetry": 0.05, "isotope": "2H", "quadrupole_coupling_size_MHz": 0.2, "highest_NQR_line_MHz": 0.152}, "H13": {"Vzz_1e21_V_per_m2": 2.81, "asymmetry": 0.21, "isotope": "2H", "quadrupole_coupling_size_MHz": 0.194, "highest_NQR_line_MHz": 0.155}, "H14": {"Vzz_1e21_V_per_m2": 2.91, "asymmetry": 0.07, "isotope": "2H", "quadrupole_coupling_size_MHz": 0.201, "highest_NQR_line_MHz": 0.154}, "O1": {"Vzz_1e21_V_per_m2": 17.1, "asymmetry": 0.68, "isotope": "17O", "quadrupole_coupling_size_MHz": 10.6, "highest_NQR_line_MHz": 2.95}, "O2": {"Vzz_1e21_V_per_m2": -14.9, "asymmetry": 0.18, "isotope": "17O", "quadrupole_coupling_size_MHz": 9.23, "highest_NQR_line_MHz": 2.75}, "N1": {"Vzz_1e21_V_per_m2": -5.91, "asymmetry": 0.65, "Vzz_axis": "at 86° to the line to its nearest atom, an H", "isotope": "14N", "quadrupole_coupling_size_MHz": 2.92, "highest_NQR_line_MHz": 2.66}, "N2": {"Vzz_1e21_V_per_m2": -6.75, "asymmetry": 0.44, "Vzz_axis": "at 89° to the line to its nearest atom, an H", "isotope": "14N", "quadrupole_coupling_size_MHz": 3.34, "highest_NQR_line_MHz": 2.87}, "S": {"Vzz_1e21_V_per_m2": 20.4, "asymmetry": 0.8, "isotope": "33S", "quadrupole_coupling_size_MHz": 34.2, "highest_NQR_line_MHz": 18.9}}}, "structure": {"cell": {"a": 5.325, "b": 9.707, "c": 12.906, "alpha": 88.35, "beta": 90.95, "gamma": 90.16}, "sites": [["C", "2i", 0.0183, 0.243, 0.0979], ["C", "2i", 0.0757, 0.151, 0.7123], ["C", "2i", 0.0494, 0.7759, 0.4929], ["C", "2i", 0.0362, 0.5128, 0.1665], ["C", "2i", 0.146, 0.5772, 0.7965], ["C", "2i", 0.1561, 0.7128, 0.8306], ["C", "2i", 0.1627, 0.2808, 0.5546], ["C", "2i", 0.1413, 0.9023, 0.3338], ["C", "2i", 0.2271, 0.2413, 0.6567], ["C", "2i", 0.2015, 0.3336, 0.0615], ["C", "2i", 0.2333, 0.4281, 0.4087], ["C", "2i", 0.1991, 0.8673, 0.4367], ["C", "2i", 0.2111, 0.4678, 0.096], ["C", "2i", 0.3444, 0.8061, 0.7829], ["C", "2i", 0.3958, 0.9861, 0.1865], ["H", "2i", 0.0166, 0.1376, 0.0722], ["H", "2i", 0.0427, 0.469, 0.4114], ["H", "2i", 0.1238, 0.1237, 0.792], ["H", "2i", 0.0437, 0.618, 0.1922], ["H", "2i", 0.1056, 0.7478, 0.5715], ["H", "2i", 0.2817, 0.5447, 0.7406], ["H", "2i", 0.2412, 0.3476, 0.3516], ["H", "2i", 0.3355, 0.2979, 0.0059], ["H", "2i", 0.364, 0.5105, 0.3891], ["H", "2i", 0.3955, 0.2833, 0.6923], ["H", "2i", 0.385, 0.9138, 0.9187], ["H", "2i", 0.3533, 0.5388, 0.0675], ["H", "2i", 0.3813, 0.0743, 0.3226], ["H", "2i", 0.3674, 0.9085, 0.4729], ["O", "2i", 0.3123, 0.3764, 0.5085], ["O", "2i", 0.4154, 0.7889, 0.6938], ["N", "2i", 0.3033, -0.0046, 0.2814], ["N", "2i", 0.4336, 0.9117, 0.8424], ["S", "2i", 0.3261, 0.8626, 0.1022]], "relaxed_in": "r²SCAN+rVV10", "starting_structure": "a measured one from the Crystallography Open Database"}, "ground_state": {"method": "r²SCAN+rVV10", "program": "dft", "energy_above_hull_meV_per_atom": 201, "magnetic_order": "none"}, "notes_on_the_results": {"notes": ["By Löwdin's projections, N1's p orbital along the axis of Vzz holds 1.54 electrons, and the two across it 1.25 each on average; N2's p orbital along the axis of Vzz holds 1.57 electrons, and the two across it 1.24 each on average. These counts move charge from anions to cations, so they compare only between sites with like neighbours, and to about 0.03 electron. In our tests such counts followed large changes of a gradient, but not always those of about 10%.", "Where the asymmetry is near 1, Vzz's sign and axis say little.", "The remaining notes are on the crystal's structure and ground state.", "The crystal's relaxation moved far from the starting structure.", "Its volume ends 7% smaller than in the measured structure from which it began. The calculation leaves out thermal and zero-point expansion."]}, "run_times": {"this_property": ["r²SCAN+rVV10 single point with electric field gradients (68 atoms, 60 k-points): 17 s on 16 vCPUs (AMD EPYC).", "r²SCAN+rVV10 single point (68 atoms, 60 k-points): 42 s on 16 vCPUs (AMD EPYC).", "Together these used 16 vCPU-minutes."]}}